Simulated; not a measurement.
{"formula": "Y6CoTe5", "space_group": "C2/m", "property": "magnetic moments under pressure", "method": {"name": "r²SCAN+rVV10, from cells of slightly less and more volume with the shape and atoms relaxed, at 0 K", "program": "dft", "known_error": "In our tests of r²SCAN on three strongly magnetic metals, the net moment's fall with pressure was within 12% of the measured one in two of them, but three times too small in YFe₂, and in 29 crystals whose d ln m/d ln V was 1 or more, another meta-GGA found no magnetic order in half, and typically differed by a factor of two in the rest."}, "notes": ["The values leave out spin–orbit coupling.", "The remaining notes are on the crystal's structure and ground state.", "r²SCAN+rVV10 can give a metal moments that are too large, or that the real one lacks, and can choose the wrong order."], "caution": "Some of these results are doubtful; see the notes after them.", "values": {"log_moment_slope_with_log_volume": 0.73, "hydrostatic_bulk_modulus_GPa": 54.5}, "structure": {"cell": {"a": 7.528, "b": 13.003, "c": 7.464, "beta": 109.84}, "sites": [["Y", "4i", 0.213, 0, 0.7702], ["Y", "8j", 0.2129, 0.1438, 0.2158], ["Co", "2a", 0, 0, 0], ["Te", "2d", 0, 0.5, 0.5], ["Te", "4g", 0, 0.3359, 0], ["Te", "4h", 0, 0.1807, 0.5]], "relaxed_in": "r²SCAN+rVV10", "starting_structure": "a guess, made by putting other elements into another crystal's structure, and relaxing or resizing it with learned potentials"}, "ground_state": {"method": "r²SCAN+rVV10", "program": "dft", "energy_above_hull_meV_per_atom": 0, "magnetic_order": "antiferromagnetic"}, "notes_on_the_results": {"notes": ["Those differ slightly, which adds to the error of any difference between the runs, and can by itself fail a check.", "With 2% less and more volume (steps of 0.02 in ln V), and the shape and atoms relaxed, in the same magnetic order, the pressure changes by +1.14 and −1.04 GPa, which is a bulk modulus of 54.5 GPa. Each 1% of volume changes a by 0.32%, b by 0.35% and c by 0.34%, and the angles too.", "The integral of the spin density's size, which is 0.18 μB per atom, changes by −1.40% when squeezed and by +1.52% when stretched, so d ln m/d ln V is 0.73."]}, "run_times": {"this_property": ["r²SCAN+rVV10 relaxation in a fixed cell, 6 runs (24 atoms, 144 k-points, spin-polarised): from 2.1 min (3 steps) to 6.8 min (5 steps) on 16 vCPUs, summing to 28 min.", "r²SCAN+rVV10 relaxation in a fixed cell, with its SCF unconverged (24 atoms, 144 k-points, spin-polarised, 1 step): 85 min on 16 vCPUs (Intel Xeon).", "r²SCAN+rVV10 relaxation in a fixed cell (24 atoms, 144 k-points, spin-polarised, 4 steps): 91 min on 32 vCPUs (Intel Xeon).", "Together these used 79 vCPU-hours."]}}